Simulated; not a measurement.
{"formula": "CsRbAgP", "space_group": "Ama2", "property": "orbital make-up of the electronic states", "method": {"name": "r²SCAN+rVV10, with Löwdin's projections of the states", "program": "our DFT code", "known_error": "In our tests on 61 crystals, our DFT code and VASP agreed within 0.05 eV on a centre and 1 point on a share nine times in ten, but another choice of orbitals often changes a share by 10 to 60% of itself, and typically moves a centre by 0.1 eV, or by 0.3 for an early metal's d and 0.7 for a metal's p."}, "notes": ["Our DFT code projects the states on free atoms' orbitals, made orthogonal by Löwdin's method, and our own script averages over energy, so counts and shares are approximate.", "A shell's centre is the mean energy of the middle 80% of its filled states, over all its element's atoms, and its marks are the means around their 10% and 90% points. Its count includes its share of the bonds, so a formally empty shell has one too.", "Energies are from the valence-band top, and states are counted down to −12 eV, or −17 for Cs 5p, Rb 4p and P 3p. A shell may have gaps between its marks, so its centre is a mean and needn't be a level. Weight in a distant band can pull a mark far out, and the centre too.", "The shares of the highest filled and the lowest empty state are means over any states that are degenerate with them. Those within 0.3 eV can differ, since a flatter band nearby can outweigh that state.", "The empty d shell of Cs isn't projected on, so the other atoms' shares take in part of that weight.", "These states are calculated without spin–orbit coupling, which would split Cs 5p and Rb 4p.", "The remaining notes are on the crystal's structure and ground state.", "The gap in r²SCAN+rVV10 is typically 20 to 30% too narrow, by our tests."], "caution": "Some of these results are doubtful; see the notes after them.", "values": {"filled_shells": {"Cs 5p": {"electrons_per_atom": 5.9, "centre_eV": -9.56, "lower_mark_eV": -10.1, "upper_mark_eV": -8.9}, "Rb 4p": {"electrons_per_atom": 6.0, "centre_eV": -12.39, "lower_mark_eV": -12.6, "upper_mark_eV": -12.2}, "Ag 4d": {"electrons_per_atom": 9.8, "centre_eV": -4.14, "lower_mark_eV": -4.7, "upper_mark_eV": -3.4}, "P 3p": {"electrons_per_atom": 4.6, "centre_eV": -1.14, "lower_mark_eV": -3.8, "upper_mark_eV": -0.2}}, "shares_within_0.3_eV_of_the_valence_band_top_percent": {"P 3p": 78, "Ag 4d": 8, "the rest": 14}, "shares_within_0.3_eV_of_the_conduction_band_bottom_percent": {"P 3p": 9, "Ag 4d": 1, "the rest": 90}, "shares_of_the_highest_filled_state_percent": {"P 3p": 76, "Ag 4d": 9, "the rest": 16}, "shares_of_the_lowest_empty_state_percent": {"P 3p": 4, "the rest": 95}}, "structure": {"cell": {"a": 6.175, "b": 7.91, "c": 10.572}, "sites": [["Cs", "4b", 0.25, 0.1419, 0], ["Rb", "4b", 0.25, 0.1425, 0.3406], ["Ag", "4a", 0, 0, 0.6726], ["P", "4b", 0.25, 0.2391, 0.6672]], "relaxed_in": "r²SCAN+rVV10", "starting_structure": "a calculated one from the Open Quantum Materials Database"}, "ground_state": {"method": "r²SCAN+rVV10", "program": "our DFT code", "energy_above_hull_meV_per_atom": 9, "magnetic_order": "none"}, "notes_on_the_results": {"notes": ["The highest energy at which Cs 5p holds most of the states is −8.96 eV, with no empty range between that and the next filled states. The highest energy at which Rb 4p holds most of the states is −12.21 eV, and the next band begins 1.90 eV above that.", "The rest of the states lies in shells that aren't named, such as most elements' outer s, or in no orbital, as between the atoms. At the conduction-band bottom it is so large that the named shells are a poor description. Most metals' empty p shells aren't projected on, so their neighbours' counts and shares take in part of that weight."]}, "run_times": {"this_property": ["Our DFT code, r²SCAN+rVV10 single point with density of states (8 atoms, 4×4×4 k-mesh, 9×9×9 k-mesh for the density of states): 38 s on 16 vCPUs (Intel Xeon)."]}}